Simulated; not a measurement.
{"formula": "La6Mg23P", "space_group": "Fm-3m", "property": "shifts of the vibrations at Γ with pressure", "method": {"name": "harmonic modes at Γ, from force constants by perturbation theory in r²SCAN, in cells with 2% less and more volume, with the shape and atoms relaxed", "program": "The DFT code, with our own scripts for the modes and their slopes", "known_error": "In our only test on a metal, Sb, the slope was nearly twice the measured one, while in 14 insulators without moments, half of 62 measured slopes, all under 10 cm⁻¹ per GPa, were met within 0.4."}, "notes": ["A Grüneisen parameter is −d ln ν/d ln V, and a slope is that times the frequency over the bulk modulus, both at zero pressure and 0 K.", "In our tests, two codes' Grüneisen parameters differed by up to 0.15 for lines above 170 cm⁻¹, and mostly by up to 0.4 for those from 90 to 150, and none under 90 was compared. For a line near 90 cm⁻¹ that pressure softens fast, they were −5.9 and −4.4.", "In our tests on 20 non-magnetic metals in r²SCAN, 1.5 times the k-points along each axis changed the highest line's Grüneisen parameter by 3% or less in 18, and by 10 and 14% in the other two.", "The k-points can move a metal's low modes far: in our tests a denser mesh raised one by half in one metal, and made a large imaginary one real in another."], "caution": "Some of these results are doubtful; see the notes after them.", "structure": {"cell": {"a": 14.628}, "sites": [["La", "24e", 0.2979, 0, 0], ["Mg", "4a", 0, 0, 0], ["Mg", "24d", 0, 0.25, 0.25], ["Mg", "32f", 0.1221, 0.1221, 0.1221], ["Mg", "32f", 0.3272, 0.3272, 0.3272], ["P", "4b", 0.5, 0.5, 0.5]], "relaxed_in": "r²SCAN", "starting_structure": "a measured one from the Crystallography Open Database"}, "values": {"highest_mode_slope_cm-1_per_GPa": 9.9, "highest_mode_gruneisen_parameter": 1.36, "least_gruneisen_parameter_of_modes_from_50_cm-1": 0.6, "modes": [{"frequency_cm-1": 67, "symmetry": "T1u", "allowed_in": "infrared", "gruneisen_parameter": 0.6, "slope_cm-1_per_GPa": 1.0, "kinetic_energy_and_motion": "La 79%, Mg 15%; bends La₆P groups"}, {"frequency_cm-1": 81, "symmetry": "T2g", "allowed_in": "Raman", "gruneisen_parameter": 0.9, "slope_cm-1_per_GPa": 1.8, "kinetic_energy_and_motion": "La 92%; bends La₆P groups"}, {"frequency_cm-1": 83, "symmetry": "Eg", "allowed_in": "Raman", "gruneisen_parameter": 1.2, "slope_cm-1_per_GPa": 2.4, "kinetic_energy_and_motion": "La 93%; stretches La–P antisymmetrically"}, {"frequency_cm-1": 84, "symmetry": "T1g", "allowed_in": "neither Raman nor infrared", "gruneisen_parameter": 1.2, "slope_cm-1_per_GPa": 2.6, "kinetic_energy_and_motion": "La 97%; turns La₆P groups"}, {"frequency_cm-1": 84, "symmetry": "T2u", "allowed_in": "neither Raman nor infrared", "gruneisen_parameter": 0.9, "slope_cm-1_per_GPa": 1.9, "kinetic_energy_and_motion": "La 95%; bends La₆P groups"}, {"frequency_cm-1": 99, "symmetry": "A1g", "allowed_in": "Raman", "gruneisen_parameter": 0.9, "slope_cm-1_per_GPa": 2.1, "kinetic_energy_and_motion": "La 99%; stretches La–P symmetrically"}, {"frequency_cm-1": 107, "symmetry": "T1u", "allowed_in": "infrared", "gruneisen_parameter": 1.4, "slope_cm-1_per_GPa": 3.6, "kinetic_energy_and_motion": "Mg 68%, La 32%"}, {"frequency_cm-1": 117, "symmetry": "T2u", "allowed_in": "neither Raman nor infrared", "gruneisen_parameter": 1.5, "slope_cm-1_per_GPa": 4.2, "kinetic_energy_and_motion": "Mg 97%"}, {"frequency_cm-1": 136, "symmetry": "T1u", "allowed_in": "infrared", "gruneisen_parameter": 1.5, "slope_cm-1_per_GPa": 5.0, "kinetic_energy_and_motion": "Mg 80%, La 20%"}, {"frequency_cm-1": 139, "symmetry": "T2u", "allowed_in": "neither Raman nor infrared", "gruneisen_parameter": 1.2, "slope_cm-1_per_GPa": 4.1, "kinetic_energy_and_motion": "Mg 100%"}, {"frequency_cm-1": 144, "symmetry": "Eu", "allowed_in": "neither Raman nor infrared", "gruneisen_parameter": 1.1, "slope_cm-1_per_GPa": 3.8, "kinetic_energy_and_motion": "Mg 100%"}, {"frequency_cm-1": 150, "symmetry": "T2g", "allowed_in": "Raman", "gruneisen_parameter": 1.2, "slope_cm-1_per_GPa": 4.5, "kinetic_energy_and_motion": "Mg 92%"}, {"frequency_cm-1": 154, "symmetry": "T1u", "allowed_in": "infrared", "gruneisen_parameter": 1.2, "slope_cm-1_per_GPa": 4.7, "kinetic_energy_and_motion": "Mg 99%"}, {"frequency_cm-1": 164, "symmetry": "T1g", "allowed_in": "neither Raman nor infrared", "gruneisen_parameter": 1.4, "slope_cm-1_per_GPa": 5.8, "kinetic_energy_and_motion": "Mg 99%"}, {"frequency_cm-1": 164, "symmetry": "T1u", "allowed_in": "infrared", "gruneisen_parameter": 1.1, "slope_cm-1_per_GPa": 4.3, "kinetic_energy_and_motion": "Mg 99%"}, {"frequency_cm-1": 169, "symmetry": "Eg", "allowed_in": "Raman", "gruneisen_parameter": 1.8, "slope_cm-1_per_GPa": 7.4, "kinetic_energy_and_motion": "Mg 93%"}, {"frequency_cm-1": 169, "symmetry": "T2g", "allowed_in": "Raman", "gruneisen_parameter": 1.3, "slope_cm-1_per_GPa": 5.4, "kinetic_energy_and_motion": "Mg 100%"}, {"frequency_cm-1": 173, "symmetry": "Eu", "allowed_in": "neither Raman nor infrared", "gruneisen_parameter": 1.3, "slope_cm-1_per_GPa": 5.5, "kinetic_energy_and_motion": "Mg 100%"}, {"frequency_cm-1": 181, "symmetry": "T2g", "allowed_in": "Raman", "gruneisen_parameter": 1.53, "slope_cm-1_per_GPa": 6.8, "kinetic_energy_and_motion": "Mg 100%"}, {"frequency_cm-1": 186, "symmetry": "A2u", "allowed_in": "neither Raman nor infrared", "gruneisen_parameter": 1.24, "slope_cm-1_per_GPa": 5.7, "kinetic_energy_and_motion": "Mg 100%"}, {"frequency_cm-1": 190, "symmetry": "A1g", "allowed_in": "Raman", "gruneisen_parameter": 1.45, "slope_cm-1_per_GPa": 6.8, "kinetic_energy_and_motion": "Mg 100%"}, {"frequency_cm-1": 191, "symmetry": "T1u", "allowed_in": "infrared", "gruneisen_parameter": 1.42, "slope_cm-1_per_GPa": 6.7, "kinetic_energy_and_motion": "Mg 99%"}, {"frequency_cm-1": 201, "symmetry": "T1u", "allowed_in": "infrared", "gruneisen_parameter": 1.56, "slope_cm-1_per_GPa": 7.7, "kinetic_energy_and_motion": "Mg 98%"}, {"frequency_cm-1": 207, "symmetry": "T1g", "allowed_in": "neither Raman nor infrared", "gruneisen_parameter": 1.27, "slope_cm-1_per_GPa": 6.5, "kinetic_energy_and_motion": "Mg 99%"}, {"frequency_cm-1": 213, "symmetry": "T2u", "allowed_in": "neither Raman nor infrared", "gruneisen_parameter": 1.61, "slope_cm-1_per_GPa": 8.4, "kinetic_energy_and_motion": "Mg 99%"}, {"frequency_cm-1": 214, "symmetry": "A1g", "allowed_in": "Raman", "gruneisen_parameter": 1.39, "slope_cm-1_per_GPa": 7.3, "kinetic_energy_and_motion": "Mg 100%"}, {"frequency_cm-1": 217, "symmetry": "A2u", "allowed_in": "neither Raman nor infrared", "gruneisen_parameter": 1.4, "slope_cm-1_per_GPa": 7.5, "kinetic_energy_and_motion": "Mg 100%"}, {"frequency_cm-1": 226, "symmetry": "Eg", "allowed_in": "Raman", "gruneisen_parameter": 1.3, "slope_cm-1_per_GPa": 7.2, "kinetic_energy_and_motion": "Mg 100%"}, {"frequency_cm-1": 233, "symmetry": "T1u", "allowed_in": "infrared", "gruneisen_parameter": 1.58, "slope_cm-1_per_GPa": 9.0, "kinetic_energy_and_motion": "Mg 99%"}, {"frequency_cm-1": 236, "symmetry": "T2g", "allowed_in": "Raman", "gruneisen_parameter": 1.35, "slope_cm-1_per_GPa": 7.8, "kinetic_energy_and_motion": "Mg 100%"}, {"frequency_cm-1": 241, "symmetry": "T2u", "allowed_in": "neither Raman nor infrared", "gruneisen_parameter": 1.35, "slope_cm-1_per_GPa": 8.0, "kinetic_energy_and_motion": "Mg 99%"}, {"frequency_cm-1": 241, "symmetry": "T1u", "allowed_in": "infrared", "gruneisen_parameter": 0.84, "slope_cm-1_per_GPa": 5.0, "kinetic_energy_and_motion": "P 88%; stretches La–P antisymmetrically"}, {"frequency_cm-1": 246, "symmetry": "A2u", "allowed_in": "neither Raman nor infrared", "gruneisen_parameter": 1.24, "slope_cm-1_per_GPa": 7.5, "kinetic_energy_and_motion": "Mg 100%"}, {"frequency_cm-1": 289, "symmetry": "T1u", "allowed_in": "infrared", "gruneisen_parameter": 1.36, "slope_cm-1_per_GPa": 9.6, "kinetic_energy_and_motion": "Mg 100%"}, {"frequency_cm-1": 296, "symmetry": "Eu", "allowed_in": "neither Raman nor infrared", "gruneisen_parameter": 1.36, "slope_cm-1_per_GPa": 9.9, "kinetic_energy_and_motion": "Mg 100%"}], "bulk_modulus_GPa": 41}, "ground_state": {"method": "r²SCAN", "program": "dft", "energy_above_hull_meV_per_atom": 0, "magnetic_order": "none"}, "notes_on_the_results": {"notes": ["If it's really a metal, free electrons largely hide the infrared lines.", "A separate calculation of its harmonic spectrum, by frozen waves, found no imaginary mode at its own wavevectors."]}, "run_times": {"this_property": ["r²SCAN relaxation in a fixed cell, 3 runs (30 atoms, 5×5×5 k-mesh, 3 steps): 19 to 35 s each on 16 vCPUs (AMD EPYC), summing to 80 s.", "r²SCAN DFPT Γ-point phonons with their ground state, 3 runs (30 atoms, 5×5×5 k-mesh): 69 to 81 min each on 16 vCPUs (AMD EPYC), summing to 3.8 h.", "Together these used 61 vCPU-hours."]}}